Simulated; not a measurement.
{"formula": "Cs3GeF7", "space_group": "P4/mbm", "property": "Seebeck coefficient against doping and temperature", "of": {"carriers": "holes"}, "method": {"name": "Boltzmann equation at a constant relaxation time, on r²SCAN's bands with spin–orbit coupling", "program": "The DFT code and BoltzTraP2 26.3.1", "known_error": "In our only tests with gaps over 1 eV in r²SCAN, on three oxides and TiCoSb, whose gaps reach 2.2 eV, it fell short of all 14 measured coefficients, typically by a third. Our checks add no k-points between the lines that a note describes, so a value can occasionally be off by several times what they show, above all where many bands cross near an edge, as in a supercell."}, "notes": ["Each mass is that of one parabolic band with as many holes and the same conductivity or Seebeck coefficient.", "The values without an axis are for grains of all orientations side by side.", "While one sign of carrier conducts, the coefficient depends on how the relaxation time changes with energy, and not on its length. The second set of values has scattering in proportion to the density of states, which in doped crystals missed measurements by more, nearly always falling short, and sometimes had the wrong sign.", "Doping only moves the Fermi level in the static crystal's bands, which is crude at 10²¹ per cm³. Phonon drag and polarons are left out, and whether the crystal can be so doped or so heated isn't calculated.", "The remaining notes are on the crystal's structure and ground state.", "The gap of a halide in r²SCAN is typically 25 to 35% too narrow, by our tests."], "caution": "Some of these results are doubtful; see the notes after them.", "values": {"net_doping_per_cm3": [1e+18, 1e+19, 1e+20, 1e+21], "seebeck_coefficient_microvolt_per_K": {"300 K": [800, 602, 403, 201], "600 K": [838, 640, 441, 240], "900 K": [856, 658, 459, 258]}, "seebeck_coefficient_with_scattering_by_density_of_states_microvolt_per_K": {"300 K": [815, 616, 418, 214], "600 K": [845, 647, 448, 246], "900 K": [862, 663, 465, 264]}, "seebeck_coefficient_by_axis_microvolt_per_K": {"a": {"300 K": [796, 598, 399, null], "600 K": [826, 628, 429, 227], "900 K": [843, 644, 446, 244]}, "c": {"300 K": [null, null, null, null], "600 K": [954, 756, 557, 352], "900 K": [934, 736, 537, 332]}}, "conductivity_over_relaxation_time_1e18_per_ohm_m_s": {"300 K": [null, null, null, null], "600 K": [0.0076, 0.076, 0.76, 7.5], "900 K": [0.0067, 0.067, 0.67, 6.6]}, "conductivity_over_relaxation_time_by_axis_1e18_per_ohm_m_s": {"a": {"300 K": [0.012, 0.12, 1.2, null], "600 K": [0.01, 0.1, 1.0, 10], "900 K": [0.0086, 0.086, 0.86, 8.3]}, "c": {"300 K": [null, null, null, null], "600 K": [0.0021, 0.021, 0.21, 2.3], "900 K": [0.0029, 0.029, 0.3, 3.1]}}, "fermi_level_below_the_valence_band_top_eV": {"300 K": [-0.19, -0.13, -0.07, 0.0], "600 K": [-0.41, -0.29, -0.17, -0.05], "900 K": [-0.65, -0.47, -0.29, -0.1]}, "conductivity_mass_in_electron_masses": {"300 K": [null, null, null, null], "600 K": [3.7, 3.7, 3.7, 3.8], "900 K": [4.2, 4.2, 4.2, 4.3]}, "seebeck_mass_in_electron_masses": {"300 K": [11, 11, 11, 9.7], "600 K": [7.2, 7.2, 7.2, 6.8], "900 K": [5.5, 5.5, 5.5, 5.2]}, "highest_power_factor_over_relaxation_time_1e10_W_per_m_K2_s": {"300 K": null, "600 K": 43, "900 K": 44}, "doping_at_that_power_factor_per_cm3": {"300 K": null, "600 K": 1e+21, "900 K": 1e+21}, "seebeck_coefficient_at_that_power_factor_microvolt_per_K": {"300 K": null, "600 K": 240, "900 K": 258}, "gap_of_these_bands_eV": 5.66}, "structure": {"cell": {"a": 8.349, "c": 6.26}, "sites": [["Cs", "2a", 0, 0, 0], ["Cs", "4h", 0.1924, 0.6924, 0.5], ["Ge", "2d", 0, 0.5, 0], ["F", "2b", 0, 0, 0.5], ["F", "4g", 0.1527, 0.6527, 0], ["F", "8k", 0.3924, 0.8924, 0.2054]], "relaxed_in": "r²SCAN", "starting_structure": "a measured one from the Crystallography Open Database"}, "ground_state": {"method": "r²SCAN", "program": "dft", "energy_above_hull_meV_per_atom": 0, "magnetic_order": "none"}, "notes_on_the_results": {"notes": ["The bands have a gap of 5.66 eV, against a gap of 5.66 eV without spin–orbit coupling.", "Within 0.3 eV of their top, the valence bands have maxima at Γ (one valley, shared by 2 bands), at M (one valley, 0.02 eV lower), at Γ (one valley, 0.09 eV lower), at M (one valley, 0.11 eV lower) and further off at other points. Valleys with a barrier of under 15 meV between them count as one. Where two bands cross, the interpolation can make the crossing look like a valley.", "The sums count the calculated bands' states within 1.2 eV of the band edges, with BoltzTraP2's limit on the Fermi function's argument (fd._FD_XMAX) set to 60. For the second set, our script finds the mean squared velocity at each energy in bins of 0.005 meV, on up to eight randomly shifted k-meshes.", "BoltzTraP2 interpolated the bands from 294 k-points that symmetry leaves distinct, and misses further points near the edges by about 1 meV. The crystal's lattice planes lie up to 8.3 Å apart, so each k-point near a band edge was put on a line of 16 across the zone, at right angles to those planes. As a check, the sums were repeated with lines of half as many, with other random shifts. That changes the given tables of Seebeck coefficients and conductivities by 5% or less, with a coefficient's size taken as at least 86 μV/K and at most 500. Any that it changes by over 5%, or doesn't give, is null, as is an axis's coefficient wherever its conductivity is. So is any mass or power factor that rests on one, or itself changes by over 10%, or whose best doping isn't settled.", "The highest power factor is sought among the dopings of 10¹⁷ to 10²¹ per cm³ that give the coefficient the carriers' own sign, and leave the Fermi level within 0.5 eV of the gap. At 600 and 900 K it is still rising at one of those limits."]}, "run_times": {"this_property": ["r²SCAN+SOC single point with band energies, 3 runs (22 atoms, 24 k-points): from 33 s (bands at 18 k-points) to 88 s (bands at 90 k-points) on 16 vCPUs (Intel Xeon), summing to 2.6 min.", "r²SCAN+SOC single point with band energies (22 atoms, 24 k-points, bands at 188 k-points): 4.1 min on 16 vCPUs (Intel Xeon).", "BoltzTraP2, band interpolation and Boltzmann transport, 2 runs (22 atoms, 8 bands): 7 s (294 irreducible k-points) and 7 s (183 irreducible k-points) on 4 vCPUs (AMD EPYC).", "BoltzTraP2, band interpolation and search for valleys (22 atoms, 8 bands, 112 irreducible k-points): 2 s on 4 vCPUs (AMD EPYC).", "Together these used 1.8 vCPU-hours."]}}